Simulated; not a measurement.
{"series": "A free film of a compound in the phase polar orthorhombic (Pca2₁) with (111) faces, 5 layers of cations thick, at its crystal's own lattice, with 3 × (H2O taken up) on each face of the cell, with 1 × (H⁺ taken off on the polarisation's positive face and H⁺ added on its negative one) in the cell", "what_changes": "the compound", "about": "These values are gathered from the members' own records, and the series may have further members that aren't given here. A pair of members is compared in the methods that have both. The methods disagree on it if two put it in opposite orders, each by more than any stated margin, and it's otherwise too close to tell if one is within that margin. Signs are counted likewise. A percentage is null where the mean size is within the margin. Agreement between methods doesn't show that they're right.", "quantities": [{"quantity": "the mean surface energy of its two faces, against free H2O at 0 K, in J/m²", "methods_and_checks": ["Single points, in VASP unless another code is named, on r²SCAN+rVV10 structures that the learned potential PET-MAD searched, at 0 K with static nuclei. One-shot HSE06 is HSE06's energy and levels on r²SCAN+rVV10's orbitals, without self-consistency. It hasn't been checked against measurements. A search with twice the effort, from another seed, found a lower form, by over 0.02 J/m², in 3 of 34 films with an ending or moved ions that keep their phase. The largest gain was 0.09 J/m², or 8% of their mean surface energy. The records give the forms so found, but a film with no such start may have missed as much."], "members": [{"member": "HfO2", "r²SCAN+rVV10": 0.083, "r²SCAN": -0.004, "PBEsol": -0.077, "LDA": -0.281, "one-shot HSE06": 0.072}, {"member": "ZrO2", "r²SCAN+rVV10": 0.023, "r²SCAN": -0.037, "PBEsol": -0.081, "LDA": -0.294, "one-shot HSE06": 0.073}, {"member": "Hf0.5Zr0.5O2", "r²SCAN+rVV10": 0.087, "r²SCAN": 0.004, "PBEsol": -0.064, "LDA": -0.262, "one-shot HSE06": 0.084}], "agreement": {"margin": 0.02, "all methods": {"on_each_member's_sign": {"agree": 0, "disagree": 3}, "on_each_pair's_order": {"agree": 0, "disagree": 0, "too_close_to_tell": 3}}, "r²SCAN against r²SCAN+rVV10": {"on_each_member's_sign": {"agree": 0, "disagree": 1, "too_close_to_tell": 2}, "on_each_pair's_order": {"agree": 2, "disagree": 0, "too_close_to_tell": 1}, "mean_difference": -0.0767, "mean_absolute_difference_as_percent_of_the_mean_size": 119.2, "mean_absolute_difference_in_changes_between_members_as_percent_of_their_mean_size": 42.2}, "PBEsol against r²SCAN+rVV10": {"on_each_member's_sign": {"agree": 0, "disagree": 3}, "on_each_pair's_order": {"agree": 0, "disagree": 0, "too_close_to_tell": 3}, "mean_difference": -0.138, "mean_absolute_difference_as_percent_of_the_mean_size": 215.0, "mean_absolute_difference_in_changes_between_members_as_percent_of_their_mean_size": 87.5}, "LDA against r²SCAN+rVV10": {"on_each_member's_sign": {"agree": 0, "disagree": 3}, "on_each_pair's_order": {"agree": 1, "disagree": 0, "too_close_to_tell": 2}, "mean_difference": -0.343, "mean_absolute_difference_as_percent_of_the_mean_size": 533.7, "mean_absolute_difference_in_changes_between_members_as_percent_of_their_mean_size": 73.4}, "one-shot HSE06 against r²SCAN+rVV10": {"on_each_member's_sign": {"agree": 3, "disagree": 0}, "on_each_pair's_order": {"agree": 0, "disagree": 0, "too_close_to_tell": 3}, "mean_difference": 0.012, "mean_absolute_difference_as_percent_of_the_mean_size": 33.2, "mean_absolute_difference_in_changes_between_members_as_percent_of_their_mean_size": 95.3}}}, {"quantity": "the film's energy over the compound's usual crystal, against free H2O at 0 K, in meV per cation", "methods_and_checks": ["Single points, in VASP unless another code is named, on r²SCAN+rVV10 structures that the learned potential PET-MAD searched, at 0 K with static nuclei. One-shot HSE06 is HSE06's energy and levels on r²SCAN+rVV10's orbitals, without self-consistency. It hasn't been checked against measurements. A search with twice the effort, from another seed, found a lower form, by over 0.02 J/m², in 3 of 34 films with an ending or moved ions that keep their phase. The largest gain was 0.09 J/m², or 8% of their mean surface energy. The records give the forms so found, but a film with no such start may have missed as much."], "members": [{"member": "HfO2", "r²SCAN+rVV10": 68.1, "r²SCAN": 60.6, "PBEsol": 38.5, "LDA": -30.3, "one-shot HSE06": 91.9}, {"member": "ZrO2", "r²SCAN+rVV10": 41.2, "r²SCAN": 39.4, "PBEsol": 29.0, "LDA": -43.7, "one-shot HSE06": 83.4}, {"member": "Hf0.5Zr0.5O2", "r²SCAN+rVV10": 63.2, "r²SCAN": 55.9, "PBEsol": 37.0, "LDA": -31.0, "one-shot HSE06": 89.8}], "agreement": {"margin": 3.0, "all methods": {"on_each_member's_sign": {"agree": 0, "disagree": 3}, "on_each_pair's_order": {"agree": 2, "disagree": 0, "too_close_to_tell": 1}}, "r²SCAN against r²SCAN+rVV10": {"on_each_member's_sign": {"agree": 3, "disagree": 0}, "on_each_pair's_order": {"agree": 3, "disagree": 0}, "mean_difference": -5.53, "mean_absolute_difference_as_percent_of_the_mean_size": 9.6, "mean_absolute_difference_in_changes_between_members_as_percent_of_their_mean_size": 21.2}, "PBEsol against r²SCAN+rVV10": {"on_each_member's_sign": {"agree": 3, "disagree": 0}, "on_each_pair's_order": {"agree": 2, "disagree": 0, "too_close_to_tell": 1}, "mean_difference": -22.7, "mean_absolute_difference_as_percent_of_the_mean_size": 39.4, "mean_absolute_difference_in_changes_between_members_as_percent_of_their_mean_size": 64.7}, "LDA against r²SCAN+rVV10": {"on_each_member's_sign": {"agree": 0, "disagree": 3}, "on_each_pair's_order": {"agree": 2, "disagree": 0, "too_close_to_tell": 1}, "mean_difference": -92.5, "mean_absolute_difference_as_percent_of_the_mean_size": 160.9, "mean_absolute_difference_in_changes_between_members_as_percent_of_their_mean_size": 50.2}, "one-shot HSE06 against r²SCAN+rVV10": {"on_each_member's_sign": {"agree": 3, "disagree": 0}, "on_each_pair's_order": {"agree": 2, "disagree": 0, "too_close_to_tell": 1}, "mean_difference": 30.9, "mean_absolute_difference_as_percent_of_the_mean_size": 53.7, "mean_absolute_difference_in_changes_between_members_as_percent_of_their_mean_size": 68.4}}}, {"quantity": "the film's gap, in eV", "methods_and_checks": ["Single points, in VASP unless another code is named, on r²SCAN+rVV10 structures that the learned potential PET-MAD searched, at 0 K with static nuclei. One-shot HSE06 is HSE06's energy and levels on r²SCAN+rVV10's orbitals, without self-consistency. The crystals' ionisation energies in HSE06, one-shot or self-consistent, against 9 from photoemission on oxides and GaN: 7% off on average (our mark is 10%), and 3 are too large in size; the changes between them are 71% off (mark 50%), and 24 of 27 go the right way. This missed our marks. A search with twice the effort, from another seed, found a lower form, by over 0.02 J/m², in 3 of 34 films with an ending or moved ions that keep their phase. The largest gain was 0.09 J/m², or 8% of their mean surface energy. The records give the forms so found, but a film with no such start may have missed as much. With hydrogen on the faces, the levels depend on which of several nearly tied arrangements is lowest. In 33 of our first 94 watered films with several forms, those within 0.1 eV of each other differed by over 0.5 eV in the vacuum's step, and by up to 1.9 eV, or 30% of an ionisation energy. One-shot gaps are wider than self-consistent ones by 10% in TiO2, 32% in CeO2, and within 5% of them in our other compounds that had both."], "members": [{"member": "HfO2", "r²SCAN+rVV10": 4.87, "one-shot HSE06": 5.87}, {"member": "ZrO2", "r²SCAN+rVV10": 4.43, "one-shot HSE06": 5.66}, {"member": "Hf0.5Zr0.5O2", "r²SCAN+rVV10": 4.42, "one-shot HSE06": 5.68}], "agreement": {"margin": 0.05, "one-shot HSE06 against r²SCAN+rVV10": {"on_each_member's_sign": {"agree": 3, "disagree": 0}, "on_each_pair's_order": {"agree": 2, "disagree": 0, "too_close_to_tell": 1}, "mean_difference": 1.16, "mean_absolute_difference_as_percent_of_the_mean_size": 25.4, "mean_absolute_difference_in_changes_between_members_as_percent_of_their_mean_size": 57.8}}}, {"quantity": "the crystal's ionisation energy through the film's faces, as their mean, in eV", "methods_and_checks": ["Single points, in VASP unless another code is named, on r²SCAN+rVV10 structures that the learned potential PET-MAD searched, at 0 K with static nuclei. One-shot HSE06 is HSE06's energy and levels on r²SCAN+rVV10's orbitals, without self-consistency. The crystals' ionisation energies in HSE06, one-shot or self-consistent, against 9 from photoemission on oxides and GaN: 7% off on average (our mark is 10%), and 3 are too large in size; the changes between them are 71% off (mark 50%), and 24 of 27 go the right way. This missed our marks. A search with twice the effort, from another seed, found a lower form, by over 0.02 J/m², in 3 of 34 films with an ending or moved ions that keep their phase. The largest gain was 0.09 J/m², or 8% of their mean surface energy. The records give the forms so found, but a film with no such start may have missed as much. With hydrogen on the faces, the levels depend on which of several nearly tied arrangements is lowest. In 33 of our first 94 watered films with several forms, those within 0.1 eV of each other differed by over 0.5 eV in the vacuum's step, and by up to 1.9 eV, or 30% of an ionisation energy. One-shot gaps are wider than self-consistent ones by 10% in TiO2, 32% in CeO2, and within 5% of them in our other compounds that had both."], "members": [{"member": "HfO2", "r²SCAN+rVV10": 6.57, "one-shot HSE06": 7.32}, {"member": "ZrO2", "r²SCAN+rVV10": 6.03, "one-shot HSE06": 6.77}, {"member": "Hf0.5Zr0.5O2", "r²SCAN+rVV10": 6.58, "one-shot HSE06": 7.33}], "agreement": {"margin": 0.05, "one-shot HSE06 against r²SCAN+rVV10": {"on_each_member's_sign": {"agree": 3, "disagree": 0}, "on_each_pair's_order": {"agree": 2, "disagree": 0, "too_close_to_tell": 1}, "mean_difference": 0.747, "mean_absolute_difference_as_percent_of_the_mean_size": 11.7, "mean_absolute_difference_in_changes_between_members_as_percent_of_their_mean_size": 1.8}}}, {"quantity": "the energy of the change from the bare film, against free H2O at 0 K, in eV for the whole cell", "methods_and_checks": ["Single points, in VASP unless another code is named, on r²SCAN+rVV10 structures that the learned potential PET-MAD searched, at 0 K with static nuclei. One-shot HSE06 is HSE06's energy and levels on r²SCAN+rVV10's orbitals, without self-consistency. It hasn't been checked against measurements. A search with twice the effort, from another seed, found a lower form, by over 0.02 J/m², in 3 of 34 films with an ending or moved ions that keep their phase. The largest gain was 0.09 J/m², or 8% of their mean surface energy. The records give the forms so found, but a film with no such start may have missed as much."], "members": [{"member": "HfO2", "r²SCAN+rVV10": -9.419, "r²SCAN": -8.443, "PBEsol": -8.403, "LDA": -10.935, "one-shot HSE06": -7.206}, {"member": "ZrO2", "r²SCAN+rVV10": -8.947, "r²SCAN": -7.914, "PBEsol": -7.84, "LDA": -10.439, "one-shot HSE06": -6.694}, {"member": "Hf0.5Zr0.5O2", "r²SCAN+rVV10": -8.928, "r²SCAN": -7.984, "PBEsol": -8.015, "LDA": -10.496, "one-shot HSE06": -6.865}], "agreement": {"margin": 0.03, "all methods": {"on_each_member's_sign": {"agree": 3, "disagree": 0}, "on_each_pair's_order": {"agree": 2, "disagree": 0, "too_close_to_tell": 1}}, "r²SCAN against r²SCAN+rVV10": {"on_each_member's_sign": {"agree": 3, "disagree": 0}, "on_each_pair's_order": {"agree": 2, "disagree": 0, "too_close_to_tell": 1}, "mean_difference": 0.984, "mean_absolute_difference_as_percent_of_the_mean_size": 10.8, "mean_absolute_difference_in_changes_between_members_as_percent_of_their_mean_size": 18.1}, "PBEsol against r²SCAN+rVV10": {"on_each_member's_sign": {"agree": 3, "disagree": 0}, "on_each_pair's_order": {"agree": 2, "disagree": 0, "too_close_to_tell": 1}, "mean_difference": 1.01, "mean_absolute_difference_as_percent_of_the_mean_size": 11.1, "mean_absolute_difference_in_changes_between_members_as_percent_of_their_mean_size": 39.5}, "LDA against r²SCAN+rVV10": {"on_each_member's_sign": {"agree": 3, "disagree": 0}, "on_each_pair's_order": {"agree": 2, "disagree": 0, "too_close_to_tell": 1}, "mean_difference": -1.53, "mean_absolute_difference_as_percent_of_the_mean_size": 16.8, "mean_absolute_difference_in_changes_between_members_as_percent_of_their_mean_size": 15.5}, "one-shot HSE06 against r²SCAN+rVV10": {"on_each_member's_sign": {"agree": 3, "disagree": 0}, "on_each_pair's_order": {"agree": 2, "disagree": 0, "too_close_to_tell": 1}, "mean_difference": 2.18, "mean_absolute_difference_as_percent_of_the_mean_size": 23.9, "mean_absolute_difference_in_changes_between_members_as_percent_of_their_mean_size": 38.7}}}, {"quantity": "the mean surface stress, in N/m", "methods_and_checks": ["Single points, in VASP unless another code is named, on r²SCAN+rVV10 structures that the learned potential PET-MAD searched, at 0 K with static nuclei. One-shot HSE06 is HSE06's energy and levels on r²SCAN+rVV10's orbitals, without self-consistency. It hasn't been checked against measurements. A search with twice the effort, from another seed, found a lower form, by over 0.02 J/m², in 3 of 34 films with an ending or moved ions that keep their phase. The largest gain was 0.09 J/m², or 8% of their mean surface energy. The records give the forms so found, but a film with no such start may have missed as much."], "members": [{"member": "HfO2", "r²SCAN+rVV10": 0.92}, {"member": "ZrO2", "r²SCAN+rVV10": 1.23}, {"member": "Hf0.5Zr0.5O2", "r²SCAN+rVV10": 1.01}]}, {"quantity": "the vacuum's level beside the polarisation's negative face, over that beside its positive one, in eV", "methods_and_checks": ["Single points, in VASP unless another code is named, on r²SCAN+rVV10 structures that the learned potential PET-MAD searched, at 0 K with static nuclei. One-shot HSE06 is HSE06's energy and levels on r²SCAN+rVV10's orbitals, without self-consistency. It hasn't been checked against measurements. A search with twice the effort, from another seed, found a lower form, by over 0.02 J/m², in 3 of 34 films with an ending or moved ions that keep their phase. The largest gain was 0.09 J/m², or 8% of their mean surface energy. The records give the forms so found, but a film with no such start may have missed as much. With hydrogen on the faces, the levels depend on which of several nearly tied arrangements is lowest. In 33 of our first 94 watered films with several forms, those within 0.1 eV of each other differed by over 0.5 eV in the vacuum's step, and by up to 1.9 eV, or 30% of an ionisation energy."], "members": [{"member": "HfO2", "r²SCAN+rVV10": -0.96, "r²SCAN": -0.97, "PBEsol": -0.87, "LDA": -0.84}, {"member": "ZrO2", "r²SCAN+rVV10": 0.43, "r²SCAN": 0.43, "PBEsol": 0.43, "LDA": 0.46}, {"member": "Hf0.5Zr0.5O2", "r²SCAN+rVV10": -0.99, "r²SCAN": -0.99, "PBEsol": -0.89, "LDA": -0.87}], "agreement": {"margin": 0.05, "all methods": {"on_each_member's_sign": {"agree": 3, "disagree": 0}, "on_each_pair's_order": {"agree": 2, "disagree": 0, "too_close_to_tell": 1}}, "r²SCAN against r²SCAN+rVV10": {"on_each_member's_sign": {"agree": 3, "disagree": 0}, "on_each_pair's_order": {"agree": 2, "disagree": 0, "too_close_to_tell": 1}, "mean_difference": -0.00333, "mean_absolute_difference_as_percent_of_the_mean_size": 0.4, "mean_absolute_difference_in_changes_between_members_as_percent_of_their_mean_size": 0.7}, "PBEsol against r²SCAN+rVV10": {"on_each_member's_sign": {"agree": 3, "disagree": 0}, "on_each_pair's_order": {"agree": 2, "disagree": 0, "too_close_to_tell": 1}, "mean_difference": 0.0633, "mean_absolute_difference_as_percent_of_the_mean_size": 8.0, "mean_absolute_difference_in_changes_between_members_as_percent_of_their_mean_size": 7.0}, "LDA against r²SCAN+rVV10": {"on_each_member's_sign": {"agree": 3, "disagree": 0}, "on_each_pair's_order": {"agree": 2, "disagree": 0, "too_close_to_tell": 1}, "mean_difference": 0.09, "mean_absolute_difference_as_percent_of_the_mean_size": 11.3, "mean_absolute_difference_in_changes_between_members_as_percent_of_their_mean_size": 6.3}}}, {"quantity": "the polar shift in the film's middle, as a percentage of the crystal's", "methods_and_checks": ["Single points, in VASP unless another code is named, on r²SCAN+rVV10 structures that the learned potential PET-MAD searched, at 0 K with static nuclei. One-shot HSE06 is HSE06's energy and levels on r²SCAN+rVV10's orbitals, without self-consistency. It hasn't been checked against measurements. A search with twice the effort, from another seed, found a lower form, by over 0.02 J/m², in 3 of 34 films with an ending or moved ions that keep their phase. The largest gain was 0.09 J/m², or 8% of their mean surface energy. The records give the forms so found, but a film with no such start may have missed as much. With hydrogen on the faces, the levels depend on which of several nearly tied arrangements is lowest. In 33 of our first 94 watered films with several forms, those within 0.1 eV of each other differed by over 0.5 eV in the vacuum's step, and by up to 1.9 eV, or 30% of an ionisation energy."], "members": [{"member": "HfO2", "r²SCAN+rVV10": 101.0}, {"member": "ZrO2", "r²SCAN+rVV10": 106.0}, {"member": "Hf0.5Zr0.5O2", "r²SCAN+rVV10": 102.0}]}]}